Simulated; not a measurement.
{"formula": "FeSc2SnO6", "space_group": "P1", "property": "altermagnetism and spin splitting", "method": {"name": "r²SCAN+U (U = 2.5 eV on Fe)", "program": "dft", "known_error": "Its classing of a given order agreed with a second analysis for all 137 antiferromagnets in our tests, so it is as sure as the calculated order and structure."}, "notes": ["The values leave out spin–orbit coupling.", "The remaining notes are on the crystal's structure and ground state.", "In our tests on oxides, the gap in r²SCAN with a U missed measured ones by 0.5 eV on average, and was about as often too wide as too narrow.", "r²SCAN+U can choose the wrong magnetic order, or give one to a crystal that really has none."], "caution": "The crystal's structure or ground state is in some doubt; see the notes after the results.", "structure": {"cell": {"a": 5.304, "b": 5.328, "c": 5.647, "alpha": 117.23, "beta": 90.97, "gamma": 119.58}, "sites": [["Fe", "1a", 0, 0, 0], ["Sc", "1a", 0.2157, 0.4295, 0.6376], ["Sc", "1a", 0.7182, 0.4359, 0.1409], ["Sn", "1a", 0.5092, 0.0151, 0.5178], ["O", "1a", 0.1214, 0.5377, 0.3304], ["O", "1a", 0.322, 0.2213, 0.817], ["O", "1a", 0.4091, 0.2099, 0.3197], ["O", "1a", 0.6083, 0.9163, 0.8233], ["O", "1a", 0.8006, 0.9155, 0.331], ["O", "1a", 0.9067, 0.5001, 0.8161]], "relaxed_in": "r²SCAN+U (U = 2.5 eV on Fe)", "starting_structure": "a calculated one from the Alexandria database"}, "values": {"is_altermagnet": false, "largest_spin_moment_within_a_sphere_μB": 3.42}, "ground_state": {"method": "r²SCAN+U", "program": "dft", "energy_above_hull_meV_per_atom": 44, "magnetic_order": "antiferromagnetic"}, "notes_on_the_results": {"notes": ["In the calculated order, spins are parallel out to 5.35 Å, and opposed in all of the Fe–Fe pairs at 5.65 Å and in all at 5.72 Å. The real crystal's pattern can be another.", "It isn't an altermagnet, since a translation takes one spin's atoms to the other's, which makes the two spins' bands the same at every k-point. None of the orders that were searched is one.", "The remaining notes are on the crystal's structure and ground state.", "The lowest calculated mixture of competing phases rests on the fitted energy of Fe, with which that metal's compounds are usually off by 0.1 eV for each of its atoms, and seldom by over 0.3. Alloys and other metal-rich compounds of Fe are left out in r²SCAN+U, and one of them might lower the mixture."]}}